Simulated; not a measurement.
{"formula": "Fe2Pd4Au3", "space_group": "C2/m", "property": "Mössbauer parameters", "of": {"nucleus": "197Au"}, "method": {"name": "r²SCAN", "program": "dft", "known_error": "Those of linear gold(I) were 11 to 38% too small, and those of square-planar gold(III) up to 1.9 mm/s off, most of all where the measured one is near zero. These runs use the DFT code's usual PAW data, as the ground state did."}, "notes": ["The hyperfine field rests on the calculated magnetic order, leaves out its orbital and dipolar parts, which can be as large, and isn't given as a value. It has hardly been tested at this nucleus, and may be several times off.", "Spin–orbit coupling is left out, which can move the gradients at and beside Au. In our tests it moved some heavy elements' by next to nothing, and Bi's in Bi₂Se₃ by over half.", "The gradients are those of the magnetic state, whose order, uneven filling of the orbitals or slight distortion can give a site a gradient or an asymmetry that the structure's symmetry forbids.", "Where the asymmetry is near 1, the signs and Vzz's axis say little.", "The remaining notes are on the crystal's structure and ground state.", "r²SCAN puts the magnetic metals Cr, Fe and Co too low in energy beside many of their compounds, so one that has been made can seem unstable, most of all where that element is among its competing phases.", "r²SCAN can give a metal moments that are too large, or that the real one lacks, and can choose the wrong order."], "structure": {"cell": {"a": 9.218, "b": 2.811, "c": 11.594, "beta": 113.53}, "sites": [["Fe", "4i", 0.4487, 0, 0.7799], ["Pd", "4i", 0.2131, 0, 0.8853], ["Pd", "4i", 0.3163, 0, 0.3242], ["Au", "2a", 0, 0, 0], ["Au", "4i", 0.1026, 0, 0.437]], "relaxed_in": "r²SCAN", "starting_structure": "a calculated one from the Alexandria database"}, "values": {"sites": {"Au1": {"isomer_shift_mm_per_s": null, "quadrupole_splitting_mm_per_s": 0.75, "Vzz_1e21_V_per_m2": 6.61, "asymmetry": 0.67, "Vzz_axis": "at 71° to its shortest bond (to Pd)", "contact_hyperfine_field_T": null}, "Au2": {"isomer_shift_mm_per_s": null, "quadrupole_splitting_mm_per_s": -0.32, "Vzz_1e21_V_per_m2": -2.68, "asymmetry": 0.95, "Vzz_axis": "at 75° to its shortest bond (to Fe)", "contact_hyperfine_field_T": null}}}, "ground_state": {"method": "r²SCAN", "program": "dft", "energy_above_hull_meV_per_atom": 68, "magnetic_order": "ferromagnetic"}, "notes_on_the_results": {"notes": ["The parameters are for atoms at rest. Velocities are for the γ ray of 77.3 keV. The splitting has the sign of eQVzz, for the ground level's tabulated quadrupole moment Q of +547 mb (Stone, IAEA, INDC(NDS)-0833, 2021). A site's number counts its element's sites in the structure's order.", "At Au1 the isomer shift comes out as +1.86 mm/s.", "At Au1 the calculation gives a contact hyperfine field of −103.4 T, counted as positive along the crystal's net spin moment.", "At Au2 the isomer shift comes out as +1.06 mm/s.", "At Au2 the calculation gives a contact hyperfine field of −80.6 T, counted as positive along the crystal's net spin moment.", "By Löwdin's projections in the DFT code, Au1's d orbitals hold 9.71 electrons, and dxy + dx²−y² − (dxz + dyz)/2 − dz² is +0.02, with z along the axis of Vzz; Au2's d orbitals hold 9.72 electrons, and dxy + dx²−y² − (dxz + dyz)/2 − dz² is −0.01, with z along the axis of Vzz. These counts move charge from anions to cations, so they compare only between sites with like neighbours, and to about 0.03 electron. A positive imbalance makes Vzz more positive, but uneven p orbitals, which aren't counted, often outweigh it.", "The isomer shift is against a source in Pt, from the density at the nucleus by a straight line that is fitted to the measured shifts of 12 sites. It misses those by nearly a fifth of their range, so the shift isn't given as a value."]}, "run_times": {"this_property": ["r²SCAN single point with electric field gradients (9 atoms, 3,240 k-points, spin-polarised): 3.4 min on 16 vCPUs (Intel Xeon).", "r²SCAN single point with electric field gradients on a coarser k-mesh as a check (9 atoms, 1,620 k-points, spin-polarised): 2.3 min on 16 vCPUs (Intel Xeon).", "r²SCAN single point (9 atoms, 960 k-points, spin-polarised): 91 s on 16 vCPUs (AMD EPYC).", "Together these used 1.9 vCPU-hours."]}}